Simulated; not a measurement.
{"formula": "Sc6AuAl5", "space_group": "Cmmm", "property": "Bader charges", "method": {"name": "r²SCAN, with Bader's analysis of the density", "program": "our DFT code", "known_error": "In our tests on over 100 crystals, our DFT code's and VASP's mean charges of an element differed by 0.01 e in the median, and by about 0.3 e at most, in perchlorates, where our DFT code's match a calculation with all the electrons."}, "notes": ["Sites are numbered by element in the order of the structure's list, and are given only where an element's atoms differ by 0.05 e or more.", "A Bader charge is not an oxidation state: in a salt it's usually smaller, and in an alloy it also counts how the atoms share the space.", "Our own script averages the atoms' charges, and gives any maximum of the density on a bond between two like atoms of a non-metal or metalloid to those atoms.", "Electrons between the atoms, as in an electride, count as an atom's unless the density has a maximum there.", "The values leave out spin–orbit coupling."], "structure": {"cell": {"a": 4.704, "b": 14.138, "c": 6.994}, "sites": [["Sc", "4k", 0, 0, 0.2486], ["Sc", "8n", 0, 0.3349, 0.2503], ["Au", "2b", 0.5, 0, 0], ["Al", "2c", 0.5, 0, 0.5], ["Al", "4i", 0, 0.1693, 0], ["Al", "4j", 0, 0.1681, 0.5]], "relaxed_in": "r²SCAN", "starting_structure": "a calculated one from the Alexandria database"}, "values": {"mean_charges_e": {"Sc": 1.36, "Au": -1.99, "Al": -1.24}, "charges_of_unlike_sites_e": {"Sc1": 1.4, "Sc2": 1.35, "Al1": -1.29, "Al2": -1.14, "Al3": -1.32}, "mean_basin_volumes_Å3": {"Sc": 12.3, "Au": 29.6, "Al": 25.8}}, "ground_state": {"method": "r²SCAN", "program": "our DFT code", "energy_above_hull_meV_per_atom": 41, "magnetic_order": "none"}, "run_times": {"this_property": ["Our DFT code, r²SCAN single point with Bader charges (12 atoms, 384 k-points): 11 s on 16 vCPUs (AMD EPYC)."]}}